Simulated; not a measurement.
{"film": "amorphous Ga–Zn oxide (Ga:Zn = 5:1)", "defect": "one added H", "method": "Plane-wave PAW DFT in VASP 6.6.1, with the potentials In_d, Ga_d_GW, Zn, O and H, at 450 eV, in a periodic amorphous cell of about 72 metal atoms, made self-consistent at the one k-point (¼, ¼, ¼). Each run begins with a rough one in PBEsol, which in a charged cell gives a BRMIX warning, as it starts from neutral atoms. Every run is a single point at a structure that r²SCAN relaxed in our DFT code, in a cell that a learned potential had quenched. A defect's structure is a minimum from a search about one site. It needn't be the lowest there, nor its charge the stable one. The cell has one defect for about 100 O, and a uniform background cancels any charge. Its O are matched to the perfect film's by the least movement, which also names any vacant site, and a distance from the defect is from the nearest of that site and its H. r²SCAN and LAK are meta-GGAs, and HSE06 is a screened hybrid. A quadrupole coupling, as NMR sees it, is C_Q = eQV_zz/h, where V_zz is the largest principal value in size of the electric field gradient at the nucleus, with the atoms at rest and no spin. η is that tensor's asymmetry, from 0 to 1, and near 1 the sign of C_Q means little. Q is 2.85783 for ²H, −25.58 for ¹⁷O, 772 for ¹¹⁵In, 107 for ⁷¹Ga and 122 for ⁶⁷Zn, in mb (Pyykkö, Mol. Phys. 116, 1328, 2018), the last good to 8%. The cores are frozen, so their polarisation is left out. The atoms described are any H, any hydroxyl's O, the nearest metal to any H on metal and, where electrons are trapped, the nearby metal or pair of metals whose spheres gain most s electrons in r²SCAN. Beside an H, those must also match the metals that hold the electrons in our DFT code. If that leaves no O or no metal, the most changed one is added, which is that within 4 Å whose 1s level the defect moves most, up or down. In, Ga and Zn count as bonded to O within 2.65, 2.35 and 2.5 Å, and to H within 2.45, 2.2 and 2.25, and H to O within 1.3.", "film's_making": "The film is modelled by 8 cubic, periodic and stoichiometric cells of 174 atoms, with no surface and no hydrogen of their own. A learned potential cooled each from a melt, at 10 K/ps from 1,900 to 700 K, at no pressure. r²SCAN relaxed the cells to zero pressure, though a cube keeps a shear stress of about 1 GPa, and aged them: it put a vacancy (neutral, and +2) or a proton at each O, or a hydride beside each metal atom, relaxed, undid that and relaxed again, and kept any form that was over 0.04 eV lower with no O–O or metal–metal bond. A wider search can still find lower ones. A sputtered or ALD film isn't made so, and its structure may differ.", "known_errors": "Against PySCF's r²SCAN with all electrons in 11 small molecules, the gradients at In, Ga and Zn were on average 10 to 12% too small with the usual potentials, and 2 to 4% with semicore ones, which free the next s and p shells. With either they were about 4% too small at O, and 3% too large at H. In four cells of amorphous InGaZnO₄, semicore potentials raised In's by 10%, Ga's by 9% and Zn's by 4%. No value here is corrected for that. In five defects' cells with the usual potentials, a cutoff of 600 eV or four k-points moved an element's in r²SCAN by under 1% on average. No larger cell was tried, and no second code has repeated a film.", "lab_check": "Against seven measured couplings of Zn, Ga and O in crystalline oxides and hydroxides, r²SCAN's median miss was 20%, which misses our bar of 15%, LAK's 20% and HSE06's 18%. r²SCAN's were 20 to 26% too small at three Ga, 43% at the one Zn, and up to 17% too large at three O. With semicore potentials, which we tried afterwards, its median miss was 18%. We found none at In or H, or in a film.", "series": "Quadrupole couplings: added H atoms in amorphous Ga–Zn oxide (Ga:Zn = 5:1)", "cell": {"name": "cell 7, site 93", "atoms_with_no_defect": "Ga60 Zn12 O102", "side_Å": 12.86, "film's_density_g/cm³": 5.2}, "charge": "+1", "hydrogen_is": "a hydroxyl", "atoms_within_4_Å_of_the_defect_or_described_below,_by_their_numbers_in_this_cell,_xyz_in_Å": "H 174: 0.00 0.00 0.00; O 130: 0.15 0.69 -0.71; O 121: 0.04 -1.23 1.19; Ga 59: -0.99 -0.10 -2.06; O 73: -2.18 -0.49 -0.55; Ga 46: 1.87 1.32 -0.39; Ga 55: 0.98 -0.20 2.29; O 129: 1.74 1.24 1.48; O 124: 0.36 -1.30 -2.73; O 93: 2.73 -0.05 -1.35; Ga 18: 0.17 -3.04 1.16; O 135: -1.98 1.50 -2.19; Ga 53: -3.05 1.13 -0.64; Ga 22: -2.78 -1.86 0.47; O 133: -0.03 0.82 3.49; Ga 8: 2.15 -1.00 -2.83; O 153: -1.63 -3.32 0.55; O 150: -2.57 2.73 0.04; Ga 41: -1.34 3.18 -1.52; O 173: -2.04 -1.37 -3.05; O 82: 2.39 3.01 -0.84", "nuclei": [{"nucleus": "²H of atom 174", "is": "a hydroxyl's H", "neighbours_(and_how_many_O_each_metal_has)": "nearest O at 0.997 and 1.71 Å; its O has Ga at 1.86 Å (5 O), Ga at 1.94 Å (5 O)", "C_Q_MHz": {"r²SCAN": 0.198, "LAK": 0.196, "HSE06": 0.198}, "η": {"r²SCAN": 0.19, "LAK": 0.2, "HSE06": 0.18}}, {"nucleus": "¹⁷O of atom 130", "is": "a hydroxyl's O", "neighbours_(and_how_many_O_each_metal_has)": "Ga at 1.86 Å (5 O), Ga at 1.94 Å (5 O); H at 0.997 Å", "from_the_defect_Å": 1.0, "in_the_perfect_film": "Ga at 1.78 Å (4 O), Ga at 1.87 Å (5 O), Ga at 2.09 Å (6 O)", "moved_from_there_Å": 0.75, "in_the_perfect_film_in_r²SCAN": {"C_Q_MHz": 5.29, "η": 0.59}, "C_Q_MHz": {"r²SCAN": 6.7, "LAK": 6.49, "HSE06": 6.82}, "η": {"r²SCAN": 0.5, "LAK": 0.61, "HSE06": 0.47}}, {"nucleus": "⁷¹Ga of atom 59", "is": "the most changed metal within 4 Å", "neighbours": "O at 1.88, 1.92, 1.93, 1.94 and 1.97 Å; nearest metal Ga at 2.79 Å", "from_the_defect_Å": 2.29, "in_the_perfect_film": "O at 1.87, 1.93, 1.95, 1.95 and 1.95 Å; nearest metal Ga at 2.75 Å", "moved_from_there_Å": 0.1, "in_the_perfect_film_in_r²SCAN": {"C_Q_MHz": 24.3, "η": 0.54}, "C_Q_MHz": {"r²SCAN": 24.7, "LAK": 24.7, "HSE06": 25.4}, "η": {"r²SCAN": 0.48, "LAK": 0.48, "HSE06": 0.49}}], "other_atoms_within_4_Å": {"columns": "the atom (and its neighbours), its distance from the defect in Å, C_Q in MHz in the perfect film in r²SCAN, the same here in r²SCAN, LAK and HSE06, and η here in r²SCAN", "rows": ["O 121 (Ga2) 1.71 -4.80 -4.52 -4.17 -4.75 0.83", "O 73 (Ga3) 2.30 5.59 5.11 4.81 5.28 0.39", "Ga 46 (5 O, was 4 O) 2.32 -14.3 15.8 15.8 16.2 0.82", "Ga 55 (4 O) 2.50 -21.0 16.8 16.8 17.7 0.70", "O 129 (Ga3) 2.60 6.38 5.91 5.49 6.09 0.19", "O 124 (Ga3) 3.04 5.23 5.32 4.90 5.58 0.19", "O 93 (Ga3) 3.05 5.00 4.74 4.40 4.98 0.18", "Ga 18 (4 O) 3.26 -19.1 -16.2 -16.1 -17.0 0.80", "O 135 (Ga3) 3.31 3.59 4.52 4.33 4.59 0.49", "Ga 53 (4 O) 3.32 30.1 37.0 37.1 38.1 0.25", "Ga 22 (4 O) 3.38 23.7 18.9 19.0 19.7 0.18", "O 133 (Ga3) 3.59 5.40 5.39 5.00 5.58 0.41", "Ga 8 (4 O) 3.69 13.1 15.2 15.2 15.9 0.54", "O 153 (Ga3) 3.74 4.88 5.28 4.89 5.51 0.38", "O 150 (Ga3) 3.75 4.75 4.56 4.16 4.80 0.66", "Ga 41 (5 O, was 6 O) 3.77 -15.2 -14.5 -14.7 -15.1 0.20", "O 173 (Ga3) 3.92 4.54 4.52 4.25 4.68 0.18", "O 82 (Ga3) 3.93 5.43 5.54 5.14 5.77 0.40"]}, "run_times": ["r²SCAN ground state, with core levels and field gradients, in VASP, 2 runs (174 to 175 atoms): 739 to 826 s each on 16 vCPUs (AMD EPYC).", "LAK ground state, with core levels and field gradients, in VASP (175 atoms): 569 s on 16 vCPUs (AMD EPYC).", "HSE06 ground state, with core levels and field gradients, in VASP (175 atoms): 3,551 s on 16 vCPUs (Intel Xeon)."]}